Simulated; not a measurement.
{"formula": "ScTiRh", "space_group": "P4/nmm", "property": "a calculation that gave no result", "of": {"calculation": "magnetocrystalline anisotropy", "settings": {"functional": "r2SCAN", "self-consistent": false}}, "method": {"name": "magnetocrystalline anisotropy, for the crystal as relaxed in r²SCAN", "program": "dft"}, "notes": ["The remaining notes are on the crystal's structure and ground state.", "r²SCAN can give a metal moments that are too large, or that the real one lacks, and can choose the wrong order."], "caution": "The crystal's structure or ground state is in some doubt; see the notes after the results.", "structure": {"origin_choice": 2, "cell": {"a": 3.133, "c": 10.463}, "sites": [["Sc", "2c", 0.25, 0.25, 0.1122], ["Ti", "2c", 0.25, 0.25, 0.4169], ["Rh", "2c", 0.25, 0.25, 0.7262]], "relaxed_in": "r²SCAN", "starting_structure": "a calculated one from the Alexandria database"}, "ground_state": {"method": "r²SCAN", "program": "dft", "energy_above_hull_meV_per_atom": 80, "magnetic_order": "ferromagnetic", "kind_of_order_is_decided_in_this_method": false}, "notes_on_the_results": {"notes": ["The anisotropy is not settled, since the spins' response to spin–orbit coupling could not be solved.", "The remaining notes are on the crystal's structure and ground state.", "The magnetic order is undecided, since a rougher run with opposed spins, which are slight within the atomic spheres, ended near or below parallel spins and wasn't followed up."]}, "run_times": {"this_calculation": ["r²SCAN single point with force-theorem magnetic anisotropy, stopped by an error (6 atoms, 432 k-points, spin-polarised): 26 s on 16 vCPUs (Intel Xeon)."]}}